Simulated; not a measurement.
{"formula": "Pt9AgSn2", "space_group": "P4/mmm", "property": "relaxed structure and formation energy", "method": {"name": "r²SCAN", "program": "our DFT code", "known_error": "On alloys and other crystals with few anions or none in our tests, it missed measured formation enthalpies by 0.05 eV per atom and volumes by 1.5% on average. Its competing phases and elements may have used any of our builds. Put on one zero, their energies agreed within 0.13 meV per atom in nine of ten, but about one magnetic run in fifty ended in another state."}, "notes": ["A learned potential took the relaxation's first steps, and DFT finished it. No distortion of lower symmetry was looked for, except any that an order of spins or orbitals brings, so the crystal may be unstable against one.", "The values with spin–orbit coupling rest on a further run, with no atom moved. All the others leave it out. In our tests on six compounds, our DFT code and VASP differed by 0.01 eV per atom on average in the coupling's effect on the formation energy.", "The hull is built from a list of measured and predicted phases of these elements, in the same method. Most of those were relaxed by a learned potential and then loosely by DFT, which in a few left the potential's cell as it was.", "In our tests the cohesive energies of 22 transition metals missed by 0.4 eV per atom on average, and a compound carries its elements' errors in proportion.", "The states at the Fermi level are averaged over about 0.1 eV.", "A label such as Pt1 counts that element's sites, in the structure's order.", "The formation energy is relative to fcc Pt, fcc Ag and grey Sn.", "Our list of phases has no other structure of this formula, so none was compared.", "r²SCAN puts grey tin, the reference for Sn, about 0.1 eV per atom too far below white tin, the metal (against the real difference in Mehl et al., arXiv:2010.07168). So a metal's formation energy can be about 0.1 eV too high for each Sn atom, as our fit to measured intermetallics also finds, with a wide scatter. That changes its energy above the hull only where elemental Sn is a competing phase."], "values": {"formation_energy_eV_per_atom": -0.244, "energy_above_hull_meV_per_atom": 31, "cohesive_energy_eV_per_atom": 5.29, "band_gap_eV": 0.0, "states_at_fermi_level_per_eV_per_atom": 0.8, "unenhanced_sommerfeld_coefficient_mJ_per_K2_per_mol_of_atoms": 1.88, "density_g_per_cm3": 18.08, "volume_Å3_per_atom": 16.08, "magnetic_order": "none", "formation_energy_with_spin_orbit_eV_per_atom": -0.214, "band_gap_with_spin_orbit_eV": 0.0, "states_at_fermi_level_with_spin_orbit_per_eV_per_atom": 0.73, "dimensions_of_bonding": 3, "is_polar": false, "nearest_neighbours_Å": {"Pt–Sn": 2.79, "Pt–Pt": 2.82, "Pt–Ag": 2.83}, "neighbours": {"Pt1": "8 Pt at 2.83 Å and 4 Ag at 2.83 Å [cuboctahedron]", "Pt2": "8 Pt (4 at 2.82 and 4 at 2.83 Å) and 4 Sn at 2.89 Å [cuboctahedron]", "Pt3": "8 Pt (4 at 2.82 and 4 at 2.85 Å) and 4 Sn at 2.83 Å [cuboctahedron]", "Pt4": "2 Sn at 2.79 Å, 8 Pt (6 at 2.83 and 2 at 2.85 Å) and 2 Ag at 2.83 Å [cuboctahedron]", "Ag": "12 Pt at 2.83 Å [cuboctahedron]", "Sn": "12 Pt (4 at 2.79, 4 at 2.83 and 4 at 2.89 Å) [cuboctahedron]"}, "shortest_distances_of_other_pairs_Å": {"Ag–Sn": 3.94}, "lowest_mixture_of_other_formulas": [{"formula": "Pt3Sn", "space_group": "Pm-3m", "share_of_atoms": 0.667, "formation_energy_eV_per_atom": -0.393, "structure_is_from": "the Materials Project"}, {"formula": "PtAg", "space_group": "R-3m", "share_of_atoms": 0.167, "formation_energy_eV_per_atom": -0.082, "structure_is_from": "the Materials Project"}, {"formula": "Pt", "share_of_atoms": 0.167}], "energy_above_that_mixture_meV_per_atom": 31}, "structure": {"cell": {"a": 4.002, "c": 12.048}, "sites": [["Pt", "1a", 0, 0, 0], ["Pt", "2e", 0, 0.5, 0.5], ["Pt", "2g", 0, 0, 0.3346], ["Pt", "4i", 0, 0.5, 0.1656], ["Ag", "1c", 0.5, 0.5, 0], ["Sn", "2h", 0.5, 0.5, 0.3274]], "relaxed_in": "r²SCAN", "before_relaxation": {"source": "a calculated one from the Alexandria database", "space_group": "P4/mmm", "cell": {"a": 4.041, "c": 12.113}, "sites": [["Pt", "1a", 0, 0, 0], ["Pt", "2e", 0, 0.5, 0.5], ["Pt", "2g", 0, 0, 0.3346], ["Pt", "4i", 0, 0.5, 0.1654], ["Ag", "1c", 0.5, 0.5, 0], ["Sn", "2h", 0.5, 0.5, 0.3272]]}}, "notes_on_the_results": {"notes": ["No lower state came from starting with parallel or opposed spins."]}, "run_times": {"relaxation_and_ground_state": ["The learned potential PET-MAD, first guess at the structure, which DFT may not use (12 atoms): 14 s on 4 vCPUs (AMD EPYC).", "Our DFT code, r²SCAN single point, 10 runs (12 atoms): from 12 s (243 k-points, light settings) to 37 s (243 k-points, spin-polarised, light settings) on 4 vCPUs (Intel Xeon), summing to 4.1 min.", "Our DFT code, r²SCAN single point, 2 runs (spin-polarised, light settings): 10 s (24 atoms, 98 k-points) and 17 s (12 atoms, 243 k-points) on 16 vCPUs.", "Our DFT code, r²SCAN relaxation (12 atoms, 196 k-points, 6 steps): 18 s on 16 vCPUs (Intel Xeon).", "Our DFT code, r²SCAN single point with band energies (12 atoms, 256 k-points, bands at 115 k-points): 14 s on 16 vCPUs (Intel Xeon).", "Our DFT code, r²SCAN single point with density of states (12 atoms, 147 k-points, 1,176-point k-mesh for the density of states): 16 s on 16 vCPUs (Intel Xeon).", "Our DFT code, r²SCAN+SOC single point with density of states (12 atoms, 147 k-points, 1,176-point k-mesh for the density of states): 42 s on 16 vCPUs (Intel Xeon).", "Together these used 49 vCPU-minutes."]}}